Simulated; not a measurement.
{"formula": "FeIn3Ti2O10", "space_group": "P2_1", "property": "band gap and magnetic moments under pressure", "method": {"name": "r²SCAN+U (U = 2.5 eV on Fe and 1.4 eV on Ti), from cells of slightly less and more volume with the shape and atoms relaxed, at 0 K", "program": "dft", "known_error": "In our tests of r²SCAN on nine mostly stiff crystals without moments, the gap's dE/d ln V was on average 1.0 eV from the measured one and its dE/dP 7 meV per GPa, though a soft crystal's error per GPa can be many times that, and those tests say nothing of a magnet's slopes."}, "notes": ["The remaining notes are on the crystal's structure and ground state.", "In our tests on oxides, the gap in r²SCAN with a U missed measured ones by 0.5 eV on average, and was about as often too wide as too narrow.", "r²SCAN+U can choose the wrong magnetic order, or give one to a crystal that really has none."], "values": {"gap_slope_with_pressure_meV_per_GPa": 15.7, "gap_slope_with_log_volume_eV": -2.98, "least_direct_gap_slope_with_log_volume_eV": -2.93, "log_moment_slope_with_log_volume": 0.03, "hydrostatic_bulk_modulus_GPa": 190}, "structure": {"cell": {"a": 5.925, "b": 10.119, "c": 6.411, "beta": 107.94}, "sites": [["Fe", "2a", 0.1901, 0, 0.493], ["In", "2a", 0.2289, 0.823, 0.9968], ["In", "2a", 0.2489, 0.153, 0.0027], ["In", "2a", 0.2712, 0.4882, 0.005], ["Ti", "2a", 0.2572, 0.6575, 0.5006], ["Ti", "2a", 0.303, 0.3101, 0.5093], ["O", "2a", 0.0531, 0.1985, 0.5031], ["O", "2a", 0.1061, 0.9881, 0.1641], ["O", "2a", 0.1411, 0.6559, 0.1689], ["O", "2a", 0.1431, 0.4727, 0.5005], ["O", "2a", 0.168, 0.32, 0.1714], ["O", "2a", 0.3359, 0.9888, 0.8323], ["O", "2a", 0.3601, 0.6562, 0.8321], ["O", "2a", 0.374, 0.8381, 0.4965], ["O", "2a", 0.3886, 0.3202, 0.8311], ["O", "2a", 0.4372, 0.1208, 0.494]], "relaxed_in": "r²SCAN+U (U = 2.5 eV on Fe and 1.4 eV on Ti)", "starting_structure": "a calculated one from the Materials Project"}, "ground_state": {"method": "r²SCAN+U", "program": "dft", "energy_above_hull_meV_per_atom": 11, "band_gap_eV": 2.59, "magnetic_order": "antiferromagnetic"}, "notes_on_the_results": {"notes": ["With 2% less and more volume (steps of 0.02 in ln V), and the shape and atoms relaxed, in the same magnetic order, the pressure changes by +3.98 and −3.63 GPa, which is a bulk modulus of 190 GPa. Each 1% of volume changes a by 0.21%, b by 0.31% and c by 0.45%, and the angles too.", "The r²SCAN+U gap changes by +59 meV when squeezed and by −60 meV when stretched, so dE/d ln V is −2.98 eV and dE/dP is 15.7 meV per GPa.", "The least direct gap changes by +58 meV when squeezed and by −59 meV when stretched, so its dE/d ln V is −2.93 eV and its dE/dP is 15.4 meV per GPa.", "The integral of the spin density's size, which is 0.31 μB per atom, changes by −0.06% when squeezed and by +0.06% when stretched, so d ln m/d ln V is 0.03."]}, "run_times": {"this_property": ["r²SCAN+U relaxation in a fixed cell, 7 runs (64 atoms, 72 k-points, spin-polarised): from 1.7 min (4 steps) to 12 min (5 steps) on 16 vCPUs, summing to 35 min.", "r²SCAN+U single point with band energies, 3 runs (64 atoms, 72 k-points, spin-polarised): from 85 s to 3.8 min (both of those: bands at 37 k-points) on 16 vCPUs, summing to 7.1 min.", "Together these used 11 vCPU-hours."]}}